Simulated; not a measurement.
{"formula": "Ho2Ti2O5S2", "space_group": "I4/mmm", "property": "effective masses", "method": {"name": "r²SCAN without spin–orbit coupling or phonons, as the bare bands' conductivity masses, averaged over each edge's carriers at 300 K", "program": "Our DFT code and BoltzTraP2 26.3.1"}, "notes": ["A carrier's mass is the harmonic mean over directions.", "The distance to the next band is the least at one k-point, among the states within 0.1 eV of the edge.", "Real 4f levels, which are left out, can lie within the gap, and then take the place of a band edge.", "Values are capped at 50 mₑ. A heavier mass is only rough, and the interpolation's noise can make it far too light.", "The remaining notes are on the crystal's structure and ground state.", "Ho is calculated as trivalent, with its 4f electrons held in the core, so their moment and levels are left out. Its PAW file is pslibrary's, regenerated with an added f projector that was set by agreement with VASP."], "caution": "Some of these results are doubtful; see the notes after them.", "values": {"electron_mass_mₑ": 0.92, "electron_masses_by_direction_mₑ": {"in the ab plane": 0.61, "along c": "over 50"}, "electron_density_of_states_mass_mₑ": 2.1, "effective_density_of_conduction_states_at_300_K_per_cm3": 7.7e+19, "conduction_bottom_at": "Γ", "distance_to_the_next_conduction_band_eV": 0.02, "hole_mass_mₑ": 0.78, "hole_masses_by_direction_mₑ": {"in the ab plane": 0.52, "along c": "over 50"}, "hole_density_of_states_mass_mₑ": 2.5, "effective_density_of_valence_states_at_300_K_per_cm3": 9.7e+19, "valence_top_at": "Γ", "distance_to_the_next_valence_band_eV": 0.0}, "structure": {"cell": {"a": 3.756, "c": 22.854}, "sites": [["Ho", "4e", 0, 0, 0.3336], ["Ti", "4e", 0, 0, 0.0787], ["O", "2a", 0, 0, 0], ["O", "8g", 0, 0.5, 0.1], ["S", "4e", 0, 0, 0.2051]], "relaxed_in": "r²SCAN", "starting_structure": "a calculated one, made by putting other elements into a structure from the Materials Project or the Crystallography Open Database and relaxing it with the learned potential PET-OMat"}, "ground_state": {"method": "r²SCAN", "program": "our DFT code", "energy_above_hull_meV_per_atom": 0, "magnetic_order_without_4f_moments": "none"}, "notes_on_the_results": {"notes": ["Electrons, whose edge lies at Γ: 0.61 mₑ in the ab plane and 8200 along c, with a harmonic mean of 0.92. Their density-of-states mass, with all bands and valleys, is 2.11 mₑ. At the edge's own wavevector, the next band lies 0.03 eV higher. Among the states within 0.1 eV of the edge, that vertical distance falls to about 0.02 eV.", "Holes, whose edge lies at Γ: 0.52 mₑ in the ab plane and 420 along c, with a harmonic mean of 0.78. Their density-of-states mass, with all bands and valleys, is 2.47 mₑ. Two bands meet at the edge, to within 5 meV.", "The gap of these bands, 1.03 eV, is well under HSE06's, 1.84, so their edges may be other states than the real ones, or have other shapes.", "The remaining notes are on the crystal's structure and ground state.", "At its size, the gap in r²SCAN is typically 20 to 40% too narrow, by our tests, and can be under half the real one."], "on_the_method": {"known_error": "These bands' gap is far from HSE06's, which our tests don't cover, and a light band's mass can then be off by a factor of two or more."}}, "run_times": {"this_property": ["Our DFT code, r²SCAN single point with band energies, 3 runs (11 atoms, 72 k-points): from 8 s (bands at 2 k-points) to 20 s (bands at 88 k-points) on 4 vCPUs (Intel Xeon), summing to 41 s.", "Our DFT code, r²SCAN single point with band energies, 4 runs (11 atoms, 72 k-points): from 7 s (bands at 258 k-points) to 19 s (bands at 320 k-points) on 16 vCPUs, summing to 53 s.", "BoltzTraP2, band interpolation and Boltzmann transport (11 atoms, 5 bands, 529 irreducible k-points): 12 s on 4 vCPUs (AMD EPYC).", "Together these used 18 vCPU-minutes."]}}